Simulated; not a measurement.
{"formula": "Mg2Au6Al", "space_group": "P4_2/mnm", "property": "Mössbauer parameters", "of": {"nucleus": "197Au"}, "method": {"name": "r²SCAN", "program": "dft", "known_error": "Those of linear gold(I) were 11 to 38% too small, and those of square-planar gold(III) up to 1.9 mm/s off, most of all where the measured one is near zero."}, "notes": ["Spin–orbit coupling is left out, which can move the gradients at and beside Au. In our tests it moved some heavy elements' by next to nothing, and Bi's in Bi₂Se₃ by over half."], "caution": "Some of these results are doubtful; see the notes after them.", "structure": {"cell": {"a": 8.381, "c": 4.35}, "sites": [["Mg", "4f", 0.2976, 0.2976, 0], ["Au", "4g", 0.3746, 0.6254, 0], ["Au", "8i", 0.0296, 0.676, 0], ["Al", "2a", 0, 0, 0]], "relaxed_in": "r²SCAN", "starting_structure": "a calculated one from the Alexandria database"}, "values": {"sites": {"Au1": {"isomer_shift_mm_per_s": null, "quadrupole_splitting_mm_per_s": -0.48, "Vzz_1e21_V_per_m2": -4.57, "asymmetry": 0.02, "Vzz_axis": "at right angles to c"}, "Au2": {"isomer_shift_mm_per_s": null, "quadrupole_splitting_mm_per_s": 0.66, "Vzz_1e21_V_per_m2": 5.88, "asymmetry": 0.61, "Vzz_axis": "at right angles to c"}}}, "ground_state": {"method": "r²SCAN", "program": "dft", "energy_above_hull_meV_per_atom": 0, "magnetic_order": "none"}, "notes_on_the_results": {"notes": ["The parameters are for atoms at rest. Velocities are for the γ ray of 77.3 keV. The splitting has the sign of eQVzz, for the ground level's tabulated quadrupole moment Q of +547 mb (Stone, IAEA, INDC(NDS)-0833, 2021). A site's number counts its element's sites in the structure's order.", "At Au1 the isomer shift comes out as +2.16 mm/s.", "At Au1, a coarser mesh of k-points changes the quadrupole splitting by 0.03 mm/s.", "At Au2 the isomer shift comes out as +2.06 mm/s.", "At Au2, a coarser mesh of k-points changes the quadrupole splitting by 0.05 mm/s.", "By Löwdin's projections in the DFT code, Au1's d orbitals hold 9.73 electrons, and dxy + dx²−y² − (dxz + dyz)/2 − dz² is 0.00, with z along the axis of Vzz; Au2's d orbitals hold 9.77 electrons, and dxy + dx²−y² − (dxz + dyz)/2 − dz² is 0.00, with z along the axis of Vzz. These counts move charge from anions to cations, so they compare only between sites with like neighbours, and to about 0.03 electron. A positive imbalance makes Vzz more positive, but uneven p orbitals, which aren't counted, often outweigh it.", "The isomer shift is against a source in Pt, from the density at the nucleus by a straight line that is fitted to the measured shifts of 12 sites. It misses those by nearly a fifth of their range, so the shift isn't given as a value."]}, "run_times": {"this_property": ["r²SCAN single point with electric field gradients (18 atoms, 648 k-points): 2.3 min on 4 vCPUs (Intel Xeon).", "r²SCAN single point with electric field gradients on a coarser k-mesh as a check (18 atoms, 300 k-points): 46 s on 4 vCPUs (Intel Xeon).", "r²SCAN single point (18 atoms, 300 k-points): 29 s on 16 vCPUs (Intel Xeon).", "Together these used 20 vCPU-minutes."]}}